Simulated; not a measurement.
{"formula": "KCu4AsS4", "space_group": "P2_1", "property": "Bader charges", "method": {"name": "r²SCAN, with Bader's analysis of the density", "program": "our DFT code", "known_error": "In our tests on over 100 crystals, our DFT code's and VASP's mean charges of an element differed by 0.01 e in the median, and by about 0.3 e at most, in perchlorates, where our DFT code's match a calculation with all the electrons."}, "notes": ["Sites are numbered by element in the order of the structure's list, and are given only where an element's atoms differ by 0.05 e or more.", "A Bader charge is not an oxidation state: in a salt it's usually smaller, and in an alloy it also counts how the atoms share the space.", "Our own script averages the atoms' charges, and gives any maximum of the density on a bond between two like atoms of a non-metal or metalloid to those atoms.", "The remaining notes are on the crystal's structure and ground state.", "r²SCAN puts Cu's and Ag's filled d levels too high, so such a compound's gap is typically 0.6 to 1.1 eV too narrow, and can close."], "values": {"mean_charges_e": {"K": 0.83, "Cu": 0.44, "As": 0.71, "S": -0.83}, "charges_of_unlike_sites_e": {"Cu1": 0.45, "Cu2": 0.43, "Cu3": 0.51, "Cu4": 0.36, "S1": -0.77, "S2": -0.83, "S3": -0.84, "S4": -0.87}, "mean_basin_volumes_Å3": {"K": 21.0, "Cu": 13.9, "As": 19.7, "S": 24.4}}, "structure": {"cell": {"a": 6.498, "b": 6.388, "c": 9.571, "beta": 102.97}, "sites": [["K", "2a", 0.1749, 0, 0.1363], ["Cu", "2a", 0.1347, 0.4907, 0.3889], ["Cu", "2a", 0.2065, 0.143, 0.5462], ["Cu", "2a", 0.4242, 0.1156, 0.8739], ["Cu", "2a", 0.48, 0.8543, 0.514], ["As", "2a", 0.3014, 0.6392, 0.7474], ["S", "2a", 0.0375, 0.4421, 0.6017], ["S", "2a", 0.1138, 0.9059, 0.8082], ["S", "2a", 0.3438, 0.4379, 0.9481], ["S", "2a", 0.4391, 0.622, 0.341]], "relaxed_in": "r²SCAN", "starting_structure": "a measured one from the Crystallography Open Database"}, "ground_state": {"method": "r²SCAN", "program": "our DFT code", "energy_above_hull_meV_per_atom": 21, "magnetic_order": "none"}, "run_times": {"this_property": ["Our DFT code, r²SCAN single point with Bader charges (20 atoms, 96 k-points): 44 s on 16 vCPUs (AMD EPYC)."]}}